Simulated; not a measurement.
{"formula": "AgInAl4Se8", "space_group": "C2", "property": "band gap under pressure", "method": {"name": "r²SCAN+rVV10, from cells of slightly less and more volume with the shape and atoms relaxed, at 0 K", "program": "dft", "known_error": "In our tests of r²SCAN on nine mostly stiff crystals without moments, the gap's dE/d ln V was on average 1.0 eV from the measured one and its dE/dP 7 meV per GPa, though a soft crystal's error per GPa can be many times that."}, "notes": ["The remaining notes are on the crystal's structure and ground state.", "r²SCAN+rVV10 puts Cu's and Ag's filled d levels too high, so such a compound's gap is typically 0.6 to 1.1 eV too narrow, and can close."], "caution": "Some of these results are doubtful; see the notes after them.", "values": {"gap_slope_with_pressure_meV_per_GPa": null, "gap_slope_with_log_volume_eV": null, "least_direct_gap_slope_with_log_volume_eV": -1.91, "hydrostatic_bulk_modulus_GPa": 41.1}, "structure": {"cell": {"a": 8.102, "b": 10.757, "c": 8.107, "beta": 90.42}, "sites": [["Ag", "2a", 0, 0, 0], ["In", "2b", 0, 0.5121, 0.5], ["Al", "2a", 0, 0.5201, 0], ["Al", "2b", 0, 0.9911, 0.5], ["Al", "4c", 0.2419, 0.7567, 0.243], ["Se", "4c", -0.0013, 0.3735, 0.7663], ["Se", "4c", 0.0105, 0.863, 0.734], ["Se", "4c", 0.227, 0.1411, 0.4978], ["Se", "4c", 0.2393, 0.6441, 0.9938]], "relaxed_in": "r²SCAN+rVV10", "starting_structure": "a calculated one from the Materials Project"}, "ground_state": {"method": "r²SCAN+rVV10", "program": "dft", "energy_above_hull_meV_per_atom": 1, "band_gap_eV": 1.22, "magnetic_order": "none"}, "notes_on_the_results": {"notes": ["With 2% less and more volume (steps of 0.02 in ln V), and the shape and atoms relaxed, the pressure changes by +0.86 and −0.78 GPa, which is a bulk modulus of 41.1 GPa. Each 1% of volume changes a by 0.36%, b by 0.27% and c by 0.37%, and the angles too.", "The r²SCAN+rVV10 gap changes by +38 meV when squeezed and by −51 meV when stretched. Those make no single slope, as the top of the valence bands moves to another k-point when stretched. The squeezed side alone gives a dE/d ln V of −1.92 eV and the stretched side −2.54, and neither counts as a result.", "The least direct gap changes by +38 meV when squeezed and by −38 meV when stretched, so its dE/d ln V is −1.91 eV and its dE/dP is 46.6 meV per GPa."]}, "run_times": {"this_property": ["r²SCAN+rVV10 relaxation in a fixed cell, 9 runs (14 atoms, 128 k-points): from 21 s (1 step) to 70 s (6 steps) on 16 vCPUs (AMD EPYC), summing to 6.4 min.", "r²SCAN+rVV10 single point with band energies, 3 runs (14 atoms, 30 k-points): from 11 s (bands at 43 k-points) to 15 s (bands at 57 k-points) on 16 vCPUs (AMD EPYC), summing to 38 s.", "Together these used 1.9 vCPU-hours."]}}